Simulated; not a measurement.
{"material": "amorphous Mg₀.₆Lu₀.₄O₁.₀₃N₀.₁₁ on Ge", "family": "amorphous insulators on silicon, germanium and other cubic channels", "design": {"channel": "Ge", "host": "Mg", "guest": "Lu", "share": 0.4, "nitrogen": 0.1}, "what": "one periodic stack of amorphous Mg₀.₆Lu₀.₄O₁.₀₃N₀.₁₁ and Ge(001), with two interfaces", "formula": "Lu27Mg40Ge88N9O83", "method": "A stack is periodic, with two abrupt interfaces on Ge(001), and has no native oxide, interlayer, hydrogen or fixed charge. The insulator has just enough extra anions to take the electrons of the faces' cut bonds. The insulator was melted and quenched between the faces by the learned potential PET-MAD, with every mass set to 25 u, under restraints that keep the channel whole, its back bonds free of anions, the anions apart and the film unpolarised. Then r²SCAN relaxed it for up to about eight steps at one k-point, with the channel's inner planes held, and lined up the two sides by the potentials at their atoms. The insulator's edges are medians over 6 cells of the glass alone, which PET-MAD quenched and r²SCAN relaxed. They are from PBE0 with 1/ε∞ of exact exchange, in one snapshot of PET-MAD's zero-point and 300 K vibrations. The channel's edges are HSE06's at r²SCAN's lattice, with the valence edge raised as spin–orbit coupling raises r²SCAN's. The code is our DFT code, but for the channel's lattice and spin–orbit shift and the glass's ε∞, which are VASP's.", "check_against_measurements": {"summary": "This method failed its check, against internal photoemission from one group on 12 channels and photoemission from seven groups on silicon. Between channels, a change in the insulator's conduction edge over the channel's valence edge was 0.68 eV off (root mean square), where 0.5 was allowed and predicting no change gives 0.70. A change of insulator was 0.69 eV off for electrons, against 0.64, and 0.87 for holes, against 0.92. Without silica, both were about twice as far off as predicting no change. Against internal photoemission, the conduction edges of insulators other than silica lay 0.5 eV too low on silicon, on average, and 0.5 eV too high on germanium. Barriers for holes were 0.7 eV too high on average, and Al₂O₃'s and HfO₂'s on silicon 0.9 to 2.3 eV too high. Nine of the alloy channels weren't compared, SiGe among them. The channel's gap, which the barrier for electrons subtracts, is unchecked, as are the density, the permittivity and the bonds.", "properties": {}}, "caveats": ["The potential feels no long-range field, and it sets where the ions near the interface end up, and so the interface's dipole. Melting eight pairs again in r²SCAN moved their mean barriers by up to 0.7 eV, and the standard errors leave that out.", "A stack has a gap if r²SCAN gives it over 0.3 eV at its one k-point. The others are averaged in, and the mean is unsound if they are the majority.", "By our own rule, a cell is partly crystallised if its cations' strongest Bragg peak is over half a perfect crystal's. Glassy ones have 0.15 to 0.4 of it, and some lie between.", "The hybrid's gaps of these glasses can miss those of real films by about 2 eV either way. Silica's is 9.9 eV against a measured 8.9 (Afanas'ev and Stesmans, 2000)."], "this_stack": {"electron_barrier_ev": 1.819, "hole_barrier_ev": 2.122, "r2scan_gap_at_one_k_point_ev": 0.853}, "mean_of_all_stacks": {"electron_barrier_ev": 2.326, "hole_barrier_ev": 1.612, "percent_with_a_gap": 50.0}, "partly_crystallised": false, "strongest_bragg_peak_of_the_cations": 0.235, "mean_atom_of_the_channel_faces": {"bonds_to_insulator_anions": 2.062, "bonds_to_insulator_cations": 0.125, "bonds_along_the_face": 0.0, "share_with_under_four_bonds": 0.0}, "largest_force_left_ev_angstrom": 0.153, "quench_ps": 14.7, "structure_from_learned_potential": {"lattice_angstrom": [[11.361, 0.0, 0.0], [0.0, 11.361, 0.0], [0.0, 0.0, 32.112]], "sites_fractional": [["Ge", 0.0396, 0.0058, 0.4448], ["Ge", 0.2842, 0.2954, 0.4397], ["Ge", 0.0013, 0.5364, 0.4414], ["Ge", 0.2253, 0.7284, 0.4466], ["Ge", 0.5352, 0.0451, 0.4499], ["Ge", 0.7627, 0.226, 0.4433], ["Ge", 0.5079, 0.5039, 0.4314], ["Ge", 0.6958, 0.707, 0.4474], ["Ge", 0.1272, 0.3948, 0.3996], ["Ge", 0.3832, 0.1314, 0.4014], ["Ge", 0.13, 0.8672, 0.3974], ["Ge", 0.3666, 0.6289, 0.3961], ["Ge", 0.6458, 0.3697, 0.3977], ["Ge", 0.8991, 0.1204, 0.3987], ["Ge", 0.6233, 0.8824, 0.4054], ["Ge", 0.8573, 0.6341, 0.3973], ["Ge", 0.0074, 0.2584, 0.3552], ["Ge", 0.2544, 0.0026, 0.356], ["Ge", 0.9957, 0.7508, 0.3541], ["Ge", 0.2508, 0.5033, 0.3517], ["Ge", 0.5061, 0.2524, 0.3548], ["Ge", 0.7564, 0.9982, 0.357], ["Ge", 0.5006, 0.7589, 0.3563], ["Ge", 0.7527, 0.5004, 0.3522], ["Ge", 0.125, 0.125, 0.3096], ["Ge", 0.375, 0.375, 0.3096], ["Ge", 0.125, 0.625, 0.3096], ["Ge", 0.375, 0.875, 0.3096], ["Ge", 0.625, 0.125, 0.3096], ["Ge", 0.875, 0.375, 0.3096], ["Ge", 0.625, 0.625, 0.3096], ["Ge", 0.875, 0.875, 0.3096], ["Ge", 0.0, 0.0, 0.2653], ["Ge", 0.25, 0.25, 0.2653], ["Ge", 0.0, 0.5, 0.2653], ["Ge", 0.25, 0.75, 0.2653], ["Ge", 0.5, 0.0, 0.2653], ["Ge", 0.75, 0.25, 0.2653], ["Ge", 0.5, 0.5, 0.2653], ["Ge", 0.75, 0.75, 0.2653], ["Ge", 0.125, 0.375, 0.2211], ["Ge", 0.375, 0.125, 0.2211], ["Ge", 0.125, 0.875, 0.2211], ["Ge", 0.375, 0.625, 0.2211], ["Ge", 0.625, 0.375, 0.2211], ["Ge", 0.875, 0.125, 0.2211], ["Ge", 0.625, 0.875, 0.2211], ["Ge", 0.875, 0.625, 0.2211], ["Ge", 0.0, 0.25, 0.1769], ["Ge", 0.25, 0.0, 0.1769], ["Ge", 0.0, 0.75, 0.1769], ["Ge", 0.25, 0.5, 0.1769], ["Ge", 0.5, 0.25, 0.1769], ["Ge", 0.75, 0.0, 0.1769], ["Ge", 0.5, 0.75, 0.1769], ["Ge", 0.75, 0.5, 0.1769], ["Ge", 0.125, 0.125, 0.1327], ["Ge", 0.375, 0.375, 0.1327], ["Ge", 0.125, 0.625, 0.1327], ["Ge", 0.375, 0.875, 0.1327], ["Ge", 0.625, 0.125, 0.1327], ["Ge", 0.875, 0.375, 0.1327], ["Ge", 0.625, 0.625, 0.1327], ["Ge", 0.875, 0.875, 0.1327], ["Ge", 0.9978, 0.001, 0.0895], ["Ge", 0.2483, 0.2546, 0.0846], ["Ge", 0.0043, 0.4935, 0.0861], ["Ge", 0.2522, 0.7521, 0.0888], ["Ge", 0.5017, 0.9984, 0.0859], ["Ge", 0.7487, 0.2488, 0.086], ["Ge", 0.5043, 0.4935, 0.0869], ["Ge", 0.7586, 0.7413, 0.0894], ["Ge", 0.1292, 0.3838, 0.0342], ["Ge", 0.3708, 0.1236, 0.041], ["Ge", 0.1235, 0.8782, 0.0472], ["Ge", 0.3758, 0.6248, 0.0454], ["Ge", 0.6358, 0.3794, 0.0391], ["Ge", 0.8727, 0.1137, 0.042], ["Ge", 0.6425, 0.8698, 0.0458], ["Ge", 0.8806, 0.6177, 0.0429], ["Ge", 0.0033, 0.2284, 0.9968], ["Ge", 0.2171, 0.0187, 0.9991], ["Ge", 0.0127, 0.7482, 0.0023], ["Ge", 0.2352, 0.5602, 0.9903], ["Ge", 0.4968, 0.2501, 0.9977], ["Ge", 0.8018, 0.9399, 0.997], ["Ge", 0.521, 0.7362, 0.0044], ["Ge", 0.7572, 0.5233, 0.9835], ["Mg", 0.2529, 0.4298, 0.7913], ["O", 0.7147, 0.1598, 0.8937], ["O", 0.7345, 0.1172, 0.5582], ["Lu", 0.7861, 0.521, 0.7653], ["Mg", 0.7051, 0.5653, 0.5241], ["Mg", 0.3728, 0.6052, 0.8853], ["O", 0.5921, 0.1484, 0.7075], ["Lu", 0.371, 0.922, 0.8499], ["O", 0.8436, 0.2454, 0.4918], ["O", 0.9481, 0.488, 0.667], ["O", 0.9397, 0.2957, 0.6032], ["Mg", 0.591, 0.6608, 0.8413], ["O", 0.2874, 0.8346, 0.7935], ["Lu", 0.6582, 0.2701, 0.5305], ["O", 0.4851, 0.3096, 0.555], ["O", 0.5269, 0.8191, 0.8245], ["O", 0.1628, 0.9435, 0.8586], ["O", 0.7718, 0.718, 0.4963], ["Lu", 0.272, 0.3079, 0.6873], ["Mg", 0.4518, 0.799, 0.6899], ["O", 0.2535, 0.9956, 0.5525], ["N", 0.0641, 0.5128, 0.5727], ["O", 0.1289, 0.329, 0.825], ["Lu", 0.4435, 0.0634, 0.6756], ["Lu", 0.1566, 0.7559, 0.8332], ["O", 0.1986, 0.2022, 0.893], ["O", 0.5383, 0.5334, 0.885], ["Lu", 0.7409, 0.5031, 0.889], ["N", 0.9026, 0.8338, 0.9722], ["O", 0.0789, 0.6644, 0.4675], ["Mg", 0.1151, 0.4965, 0.851], ["Mg", 0.8752, 0.7626, 0.5962], ["O", 0.3032, 0.7566, 0.8809], ["Lu", 0.7842, 0.447, 0.6181], ["O", 0.907, 0.1699, 0.8132], ["O", 0.7537, 0.2849, 0.6548], ["N", 0.8064, 0.9664, 0.7285], ["O", 0.0958, 0.232, 0.6689], ["Mg", 0.9408, 0.3168, 0.6746], ["O", 0.8176, 0.9277, 0.8532], ["O", 0.7548, 0.5992, 0.8242], ["O", 0.4751, 0.0389, 0.6015], ["Lu", 0.603, 0.9708, 0.56], ["Lu", 0.0312, 0.2631, 0.772], ["N", 0.2861, 0.7647, 0.4964], ["O", 0.3302, 0.9, 0.6628], ["O", 0.1692, 0.3887, 0.7376], ["O", 0.6194, 0.6336, 0.9743], ["Mg", 0.5142, 0.4915, 0.9472], ["Lu", 0.4477, 0.6709, 0.5214], ["Lu", 0.0152, 0.0634, 0.6873], ["Mg", 0.8172, 0.178, 0.6083], ["O", 0.9296, 0.8038, 0.6561], ["O", 0.5702, 0.5931, 0.5631], ["Mg", 0.0196, 0.5797, 0.927], ["Lu", 0.0021, 0.0086, 0.8299], ["O", 0.3577, 0.0768, 0.8089], ["O", 0.4328, 0.6653, 0.6365], ["Mg", 0.5431, 0.9711, 0.9496], ["O", 0.0973, 0.4312, 0.9096], ["O", 0.2632, 0.4603, 0.6352], ["O", 0.9371, 0.427, 0.7634], ["O", 0.4051, 0.4022, 0.4578], ["O", 0.3293, 0.1436, 0.7199], ["O", 0.4105, 0.4335, 0.702], ["Mg", 0.1537, 0.8186, 0.663], ["Mg", 0.6336, 0.9278, 0.7275], ["O", 0.7014, 0.7399, 0.8849], ["Lu", 0.0826, 0.9423, 0.573], ["O", 0.454, 0.8222, 0.9644], ["O", 0.3378, 0.56, 0.9448], ["O", 0.4189, 0.67, 0.726], ["O", 0.1044, 0.9085, 0.7138], ["Mg", 0.3957, 0.1966, 0.5909], ["Mg", 0.6414, 0.897, 0.8623], ["O", 0.6432, 0.4488, 0.7344], ["Mg", 0.2076, 0.4161, 0.5796], ["O", 0.853, 0.06, 0.648], ["O", 0.4931, 0.8134, 0.5635], ["Mg", 0.7643, 0.2265, 0.8414], ["Lu", 0.8662, 0.7418, 0.8481], ["Lu", 0.9441, 0.8365, 0.7382], ["O", 0.2436, 0.2802, 0.4924], ["Mg", 0.8777, 0.0921, 0.519], ["O", 0.4179, 0.3491, 0.9652], ["Mg", 0.3265, 0.5849, 0.6816], ["O", 0.9011, 0.2005, 0.7217], ["O", 0.3951, 0.3276, 0.7917], ["Lu", 0.284, 0.3565, 0.9144], ["Mg", 0.7376, 0.2503, 0.9445], ["O", 0.2447, 0.9536, 0.9496], ["O", 0.4651, 0.9415, 0.733], ["O", 0.8415, 0.3644, 0.8669], ["O", 0.1011, 0.0812, 0.7738], ["Mg", 0.4249, 0.7383, 0.7813], ["O", 0.113, 0.1245, 0.9758], ["O", 0.9134, 0.2607, 0.9526], ["Lu", 0.1427, 0.6646, 0.5463], ["Mg", 0.1824, 0.1491, 0.5259], ["O", 0.931, 0.4835, 0.4843], ["N", 0.8429, 0.5813, 0.9394], ["O", 0.9899, 0.8241, 0.8029], ["Mg", 0.0965, 0.5357, 0.6375], ["Mg", 0.7606, 0.142, 0.6911], ["O", 0.4788, 0.9856, 0.4974], ["O", 0.9332, 0.9553, 0.4828], ["O", 0.9814, 0.0831, 0.8922], ["Lu", 0.0665, 0.5466, 0.7379], ["Mg", 0.4884, 0.5191, 0.7473], ["Lu", 0.0052, 0.2748, 0.8874], ["O", 0.783, 0.6369, 0.6217], ["Mg", 0.3069, 0.9432, 0.4979], ["O", 0.0233, 0.1141, 0.5504], ["Lu", 0.4485, 0.4935, 0.6048], ["O", 0.6755, 0.4122, 0.9464], ["O", 0.2304, 0.2471, 0.5765], ["O", 0.9879, 0.7839, 0.5504], ["O", 0.8881, 0.6555, 0.7335], ["O", 0.4766, 0.5778, 0.8045], ["N", 0.5815, 0.6024, 0.4702], ["N", 0.6366, 0.156, 0.4688], ["O", 0.1865, 0.7826, 0.5973], ["O", 0.1697, 0.0434, 0.4731], ["O", 0.0228, 0.6499, 0.8694], ["O", 0.1547, 0.5837, 0.7957], ["Lu", 0.2573, 0.9889, 0.7548], ["Mg", 0.2883, 0.2177, 0.8382], ["Mg", 0.2844, 0.7866, 0.942], ["Mg", 0.7583, 0.7481, 0.942], ["O", 0.4281, 0.2777, 0.8755], ["Mg", 0.0859, 0.1902, 0.6079], ["O", 0.5705, 0.1542, 0.9606], ["Mg", 0.9277, 0.7857, 0.4949], ["O", 0.7172, 0.9436, 0.9474], ["Mg", 0.456, 0.4239, 0.84], ["Lu", 0.3477, 0.8844, 0.598], ["Mg", 0.8022, 0.109, 0.7696], ["Lu", 0.5752, 0.3415, 0.6837], ["Mg", 0.7827, 0.9055, 0.6565], ["O", 0.2934, 0.4747, 0.859], ["Mg", 0.1425, 0.0464, 0.9114], ["Mg", 0.8236, 0.0262, 0.9041], ["O", 0.6049, 0.4661, 0.6363], ["O", 0.6178, 0.8432, 0.6718], ["O", 0.329, 0.5263, 0.5459], ["Mg", 0.8795, 0.6453, 0.6727], ["N", 0.7623, 0.4171, 0.5518], ["O", 0.7297, 0.8638, 0.593], ["O", 0.1529, 0.6433, 0.6836], ["O", 0.5122, 0.9914, 0.8897], ["Lu", 0.4852, 0.171, 0.7712], ["Mg", 0.371, 0.3753, 0.5171], ["O", 0.1023, 0.016, 0.6302], ["Lu", 0.9444, 0.3829, 0.54], ["O", 0.6577, 0.171, 0.7971], ["Mg", 0.54, 0.1625, 0.8959], ["Lu", 0.6094, 0.7174, 0.615], ["N", 0.1323, 0.6754, 0.9685], ["O", 0.4244, 0.243, 0.6482]]}, "structure_after_r2scan": {"lattice_angstrom": [[11.361, 0.0, 0.0], [0.0, 11.361, 0.0], [0.0, 0.0, 32.112]], "sites_fractional": [["Ge", 0.0302, 0.0035, 0.4449], ["Ge", 0.2804, 0.2945, 0.4392], ["Ge", 0.0014, 0.5332, 0.4404], ["Ge", 0.2181, 0.7295, 0.4477], ["Ge", 0.528, 0.042, 0.4498], ["Ge", 0.7534, 0.2234, 0.4427], ["Ge", 0.5018, 0.5017, 0.4316], ["Ge", 0.6898, 0.7035, 0.4481], ["Ge", 0.1274, 0.3959, 0.3986], ["Ge", 0.3782, 0.1302, 0.4016], ["Ge", 0.1249, 0.8667, 0.3978], ["Ge", 0.3624, 0.6279, 0.3968], ["Ge", 0.6405, 0.3694, 0.3979], ["Ge", 0.8945, 0.1221, 0.3988], ["Ge", 0.6194, 0.8809, 0.4063], ["Ge", 0.852, 0.6289, 0.3982], ["Ge", 0.0057, 0.2574, 0.3547], ["Ge", 0.2515, 0.0013, 0.3556], ["Ge", 0.9928, 0.7474, 0.3542], ["Ge", 0.2508, 0.5034, 0.3508], ["Ge", 0.5031, 0.2498, 0.3546], ["Ge", 0.7547, 0.9959, 0.357], ["Ge", 0.4987, 0.7573, 0.3564], ["Ge", 0.7496, 0.4972, 0.3517], ["Ge", 0.125, 0.125, 0.3096], ["Ge", 0.375, 0.375, 0.3096], ["Ge", 0.125, 0.625, 0.3096], ["Ge", 0.375, 0.875, 0.3096], ["Ge", 0.625, 0.125, 0.3096], ["Ge", 0.875, 0.375, 0.3096], ["Ge", 0.625, 0.625, 0.3096], ["Ge", 0.875, 0.875, 0.3096], ["Ge", 0.0, 0.0, 0.2653], ["Ge", 0.25, 0.25, 0.2653], ["Ge", 0.0, 0.5, 0.2653], ["Ge", 0.25, 0.75, 0.2653], ["Ge", 0.5, 0.0, 0.2653], ["Ge", 0.75, 0.25, 0.2653], ["Ge", 0.5, 0.5, 0.2653], ["Ge", 0.75, 0.75, 0.2653], ["Ge", 0.125, 0.375, 0.2211], ["Ge", 0.375, 0.125, 0.2211], ["Ge", 0.125, 0.875, 0.2211], ["Ge", 0.375, 0.625, 0.2211], ["Ge", 0.625, 0.375, 0.2211], ["Ge", 0.875, 0.125, 0.2211], ["Ge", 0.625, 0.875, 0.2211], ["Ge", 0.875, 0.625, 0.2211], ["Ge", 0.0, 0.25, 0.1769], ["Ge", 0.25, 0.0, 0.1769], ["Ge", 0.0, 0.75, 0.1769], ["Ge", 0.25, 0.5, 0.1769], ["Ge", 0.5, 0.25, 0.1769], ["Ge", 0.75, 0.0, 0.1769], ["Ge", 0.5, 0.75, 0.1769], ["Ge", 0.75, 0.5, 0.1769], ["Ge", 0.125, 0.125, 0.1327], ["Ge", 0.375, 0.375, 0.1327], ["Ge", 0.125, 0.625, 0.1327], ["Ge", 0.375, 0.875, 0.1327], ["Ge", 0.625, 0.125, 0.1327], ["Ge", 0.875, 0.375, 0.1327], ["Ge", 0.625, 0.625, 0.1327], ["Ge", 0.875, 0.875, 0.1327], ["Ge", 0.9968, 0.0019, 0.0897], ["Ge", 0.2455, 0.256, 0.0859], ["Ge", 0.0018, 0.4954, 0.0866], ["Ge", 0.2509, 0.7526, 0.0898], ["Ge", 0.4992, 0.9999, 0.087], ["Ge", 0.7483, 0.2483, 0.0862], ["Ge", 0.5034, 0.4922, 0.0868], ["Ge", 0.7563, 0.7434, 0.0899], ["Ge", 0.1263, 0.3834, 0.035], ["Ge", 0.3659, 0.1236, 0.0432], ["Ge", 0.121, 0.8759, 0.0481], ["Ge", 0.3702, 0.6227, 0.0464], ["Ge", 0.6307, 0.3722, 0.0382], ["Ge", 0.8701, 0.114, 0.0418], ["Ge", 0.6346, 0.8692, 0.0464], ["Ge", 0.8743, 0.6171, 0.0439], ["Ge", 0.0041, 0.2286, 0.998], ["Ge", 0.2147, 0.0167, 0.0008], ["Ge", 0.0062, 0.7475, 0.0049], ["Ge", 0.2283, 0.5609, 0.9916], ["Ge", 0.4869, 0.243, 0.9976], ["Ge", 0.7923, 0.9395, 0.9984], ["Ge", 0.5119, 0.7338, 0.0059], ["Ge", 0.743, 0.5211, 0.9863], ["Mg", 0.243, 0.4278, 0.792], ["O", 0.7038, 0.1555, 0.8965], ["O", 0.7209, 0.1167, 0.5582], ["Lu", 0.7737, 0.5181, 0.7641], ["Mg", 0.6903, 0.5643, 0.525], ["Mg", 0.3625, 0.603, 0.8858], ["O", 0.5795, 0.147, 0.7081], ["Lu", 0.3612, 0.9191, 0.8497], ["O", 0.8314, 0.2446, 0.4915], ["O", 0.9354, 0.4867, 0.6687], ["O", 0.9264, 0.2925, 0.6049], ["Mg", 0.5792, 0.655, 0.8399], ["O", 0.2757, 0.8326, 0.7937], ["Lu", 0.6467, 0.269, 0.5291], ["O", 0.4747, 0.3053, 0.555], ["O", 0.5162, 0.8121, 0.825], ["O", 0.1532, 0.9411, 0.8605], ["O", 0.7676, 0.7102, 0.4969], ["Lu", 0.2587, 0.3061, 0.6871], ["Mg", 0.4379, 0.7994, 0.6902], ["O", 0.246, 0.9963, 0.5532], ["N", 0.0487, 0.5126, 0.5744], ["O", 0.1141, 0.3311, 0.8262], ["Lu", 0.4314, 0.0631, 0.6751], ["Lu", 0.1453, 0.756, 0.8334], ["O", 0.1908, 0.2001, 0.8933], ["O", 0.5281, 0.5342, 0.8859], ["Lu", 0.7289, 0.5153, 0.8911], ["N", 0.8974, 0.8366, 0.9755], ["O", 0.0696, 0.6663, 0.4671], ["Mg", 0.1077, 0.498, 0.8519], ["Mg", 0.8624, 0.7623, 0.5956], ["O", 0.2908, 0.7535, 0.8817], ["Lu", 0.7704, 0.4469, 0.6179], ["O", 0.897, 0.174, 0.8157], ["O", 0.739, 0.2847, 0.6553], ["N", 0.7946, 0.9668, 0.7307], ["O", 0.0841, 0.2284, 0.6688], ["Mg", 0.9285, 0.3145, 0.673], ["O", 0.8083, 0.9242, 0.8544], ["O", 0.7433, 0.5934, 0.8235], ["O", 0.4632, 0.0356, 0.6025], ["Lu", 0.588, 0.9698, 0.5596], ["Lu", 0.0221, 0.2626, 0.7717], ["N", 0.2733, 0.7646, 0.4986], ["O", 0.3162, 0.9019, 0.6634], ["O", 0.1567, 0.3875, 0.7384], ["O", 0.6057, 0.6274, 0.9774], ["Mg", 0.5034, 0.4892, 0.9481], ["Lu", 0.4355, 0.6682, 0.521], ["Lu", 0.9995, 0.0613, 0.6854], ["Mg", 0.8007, 0.1766, 0.6085], ["O", 0.9173, 0.8043, 0.6571], ["O", 0.5562, 0.5911, 0.5636], ["Mg", 0.0089, 0.5767, 0.9284], ["Lu", 0.9942, 0.008, 0.8306], ["O", 0.3497, 0.0725, 0.8097], ["O", 0.418, 0.6678, 0.6366], ["Mg", 0.5296, 0.9616, 0.9496], ["O", 0.0898, 0.4309, 0.9098], ["O", 0.2492, 0.4597, 0.636], ["O", 0.9267, 0.4284, 0.7666], ["O", 0.4011, 0.3992, 0.4586], ["O", 0.3175, 0.1439, 0.7202], ["O", 0.3968, 0.4323, 0.7025], ["Mg", 0.1342, 0.8192, 0.6622], ["Mg", 0.6215, 0.9278, 0.7278], ["O", 0.6977, 0.7311, 0.8855], ["Lu", 0.0727, 0.9414, 0.57], ["O", 0.4426, 0.8146, 0.9655], ["O", 0.3271, 0.5562, 0.9459], ["O", 0.4071, 0.6691, 0.7261], ["O", 0.0916, 0.9127, 0.714], ["Mg", 0.3833, 0.1936, 0.5904], ["Mg", 0.6325, 0.8903, 0.8623], ["O", 0.6295, 0.4424, 0.7347], ["Mg", 0.1943, 0.4161, 0.58], ["O", 0.8352, 0.0592, 0.6486], ["O", 0.4814, 0.8105, 0.5635], ["Mg", 0.7502, 0.225, 0.8433], ["Lu", 0.8563, 0.7393, 0.8446], ["Lu", 0.9307, 0.837, 0.7376], ["O", 0.2386, 0.2753, 0.4915], ["Mg", 0.8651, 0.0911, 0.5179], ["O", 0.4077, 0.3488, 0.9678], ["Mg", 0.3125, 0.5854, 0.6818], ["O", 0.8899, 0.2008, 0.7224], ["O", 0.3809, 0.3205, 0.7938], ["Lu", 0.2766, 0.3544, 0.9153], ["Mg", 0.7641, 0.2799, 0.9319], ["O", 0.2389, 0.952, 0.9513], ["O", 0.4526, 0.9427, 0.7335], ["O", 0.8214, 0.3579, 0.8765], ["O", 0.0949, 0.0829, 0.7778], ["Mg", 0.4112, 0.7339, 0.7815], ["O", 0.1122, 0.1231, 0.9785], ["O", 0.9246, 0.2664, 0.9529], ["Lu", 0.1279, 0.6621, 0.5463], ["Mg", 0.1713, 0.1496, 0.5254], ["O", 0.954, 0.4633, 0.484], ["N", 0.8334, 0.5815, 0.9442], ["O", 0.9821, 0.8256, 0.8026], ["Mg", 0.0829, 0.5349, 0.6385], ["Mg", 0.7475, 0.1421, 0.6921], ["O", 0.4714, 0.9838, 0.4978], ["O", 0.9233, 0.9529, 0.4831], ["O", 0.9722, 0.0826, 0.8937], ["Lu", 0.0553, 0.5461, 0.7391], ["Mg", 0.4776, 0.5185, 0.7463], ["Lu", 0.0054, 0.2724, 0.8841], ["O", 0.7715, 0.6362, 0.622], ["Mg", 0.2986, 0.9433, 0.4984], ["O", 0.0107, 0.1165, 0.5494], ["Lu", 0.4343, 0.4931, 0.6056], ["O", 0.6642, 0.4137, 0.9468], ["O", 0.2179, 0.2473, 0.5763], ["O", 0.9751, 0.7825, 0.5499], ["O", 0.8743, 0.6557, 0.7342], ["O", 0.4649, 0.5713, 0.8041], ["N", 0.573, 0.6011, 0.4708], ["N", 0.6282, 0.1533, 0.4687], ["O", 0.1719, 0.7817, 0.5973], ["O", 0.1586, 0.0397, 0.4744], ["O", 0.007, 0.6498, 0.8703], ["O", 0.1453, 0.5838, 0.797], ["Lu", 0.2453, 0.9874, 0.7539], ["Mg", 0.2834, 0.2149, 0.8385], ["Mg", 0.2723, 0.7842, 0.9425], ["Mg", 0.7589, 0.7509, 0.9426], ["O", 0.4216, 0.2763, 0.8777], ["Mg", 0.0729, 0.1879, 0.6072], ["O", 0.5302, 0.1337, 0.9613], ["Mg", 0.9215, 0.7821, 0.4932], ["O", 0.7076, 0.9358, 0.9488], ["Mg", 0.4474, 0.4192, 0.8403], ["Lu", 0.3354, 0.8782, 0.5989], ["Mg", 0.7921, 0.1115, 0.7707], ["Lu", 0.5618, 0.3393, 0.683], ["Mg", 0.7676, 0.9041, 0.6555], ["O", 0.2854, 0.4714, 0.8598], ["Mg", 0.1345, 0.0444, 0.9126], ["Mg", 0.8134, 0.0236, 0.9052], ["O", 0.5916, 0.4686, 0.6369], ["O", 0.605, 0.8413, 0.6723], ["O", 0.3167, 0.5229, 0.5463], ["Mg", 0.8686, 0.6448, 0.673], ["N", 0.7513, 0.4158, 0.5513], ["O", 0.7161, 0.8625, 0.5931], ["O", 0.1379, 0.6437, 0.6849], ["O", 0.504, 0.9834, 0.8896], ["Lu", 0.4736, 0.1672, 0.7712], ["Mg", 0.3606, 0.3726, 0.5175], ["O", 0.0819, 0.0121, 0.6281], ["Lu", 0.9344, 0.3769, 0.541], ["O", 0.6459, 0.1697, 0.7986], ["Mg", 0.5296, 0.1565, 0.8988], ["Lu", 0.597, 0.7159, 0.6152], ["N", 0.1235, 0.6735, 0.9707], ["O", 0.4115, 0.2426, 0.6479]]}, "definitions": "The barrier for holes is the channel's valence edge less the insulator's, and that for electrons is the insulator's conduction edge less the channel's. By our own rule, the glass's valence edge passes over one filled level for every 20 anions, which in oxides usually puts it 0.2 to 0.7 eV under the highest, and with nitrogen can put it further. Its conduction edge passes over up to as many empty levels that are spread over fewer than ten atoms.", "run_times": ["r²SCAN and HSE06 on the channel's crystal in our DFT code (8 atoms): 44 s on 16 vCPUs (Intel Xeon).", "melt, quench and vibrations of the glass with PET-MAD, 6 runs (118 atoms): 1,874 to 3,359 s each on 4 vCPUs (AMD EPYC, Intel Xeon).", "r²SCAN relaxation of the glass in our DFT code, 6 runs (118 atoms): 185 to 870 s each on 16 vCPUs (AMD EPYC, Intel Xeon).", "levels of the glass in our DFT code, once with HSE06 and twice with dielectric-dependent PBE0, 6 runs (118 atoms): 615 to 1,138 s each on 16 vCPUs (AMD EPYC, Intel Xeon).", "melt and quench of the insulator on the channel with PET-MAD, 10 runs (247 atoms): 731 to 3,007 s each on 16 vCPUs (AMD EPYC, Intel Xeon).", "r²SCAN relaxation of the stack in our DFT code, 10 runs (247 atoms): 397 to 1,429 s each on 16 vCPUs (AMD EPYC, Intel Xeon)."]}